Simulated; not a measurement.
{"formula": "Mn5B6", "space_group": "Cmmm", "property": "surface energy and work function", "of": {"face": "(1 3 1)", "termination": "B, with Mn2B2 at 0.20 Å beneath it as cut"}, "method": {"name": "r²SCAN on a slab", "program": "dft", "known_error": "In our r²SCAN tests on four faces of Fe and Ni, work functions were 0.25 to 1.0 eV too low, and Fe's mean surface energy matched measurement; other magnets' are untested."}, "notes": ["The slab was started in the crystal's magnetic order, and no other was tried at the face.", "The surface stress is rough: in our test on one face of a metal, it went from 0.8 to 1.9 N/m with the mesh and the thickness.", "The moments are sizes, for each element's outermost atoms, however deep those lie. Each is within a sphere whose radius is about 0.4 of its atom's shortest bond, so a change in that bond at the face changes the value by that alone.", "The slab is bare and stoichiometric. A learned potential (PET-OMat) chose its cut and starting positions, from which r²SCAN relaxed it. A reconstruction may have been missed, and no other thickness was tried.", "The remaining notes are on the crystal's structure and ground state.", "r²SCAN can give a metal moments that are too large, or that the real one lacks, and can choose the wrong order."], "values": {"surface_energy_J_per_m2": 2.28, "work_function_eV": 4.82, "tensile_surface_stress_averaged_over_directions_N_per_m": 4.2, "outer_atoms_move_out_from_slab_middle_A": {"B": -0.06}, "moment_within_spheres_of_topmost_atoms_μB": {"Mn": 2.84}, "their_moment_within_spheres_in_the_crystal_μB": {"Mn": 2.26}}, "structure": {"cell": {"a": 2.944, "b": 20.538, "c": 2.99}, "sites": [["Mn", "2a", 0, 0, 0], ["Mn", "4i", 0, 0.3827, 0], ["Mn", "4j", 0, 0.1957, 0.5], ["B", "4i", 0, 0.2751, 0], ["B", "4j", 0, 0.0889, 0.5], ["B", "4j", 0, 0.4582, 0.5]], "relaxed_in": "r²SCAN", "starting_structure": "a calculated one, made by putting other elements into a structure from the Materials Project or the Crystallography Open Database and relaxing it with the learned potential PET-OMat", "slab": {"atoms": 66, "thickness_A": 12.0, "surface_cell": {"a": 4.2, "b": 10.8, "gamma": 95.8}}}, "ground_state": {"method": "r²SCAN", "program": "dft", "energy_above_hull_meV_per_atom": 17, "magnetic_order": "ferromagnetic"}, "notes_on_the_results": {"notes": ["The cut breaks 39.9 Mn–B (2.15 to 2.36 Å), 37.7 Mn–Mn (2.65 to 2.99 Å) and 6.7 B–B (1.76 to 1.80 Å) bonds per nm², for the two new faces together."]}, "run_times": {"this_property": ["The learned potential PET-OMat, first guess at the structure, which DFT may not use (11 atoms): 14 s on 4 vCPUs (AMD EPYC).", "The learned potential PET-OMat, screening and relaxations of candidate slabs, 4 runs: from 45 s (at most 96 atoms, 1 face) to 2.5 min (at most 96 atoms, 14 faces) on 16 vCPUs, summing to 5.1 min.", "r²SCAN relaxation in a fixed cell (66 atoms, 36 k-points, spin-polarised, cell with vacuum, 6 steps): 1.9 min on 16 vCPUs (AMD EPYC).", "r²SCAN single point (66 atoms, 78 k-points, spin-polarised, cell with vacuum): 8 s on one H100 GPU.", "r²SCAN single point (11 atoms, 2,574 k-points, spin-polarised): 82 s on 16 vCPUs (Intel Xeon).", "r²SCAN relaxation in a fixed cell, 2 runs (spin-polarised, cell with vacuum): 29 s (22 atoms, 169 k-points, 5 steps) and 3.5 min (44 atoms, 52 k-points, 6 steps) on 16 vCPUs.", "r²SCAN single point, 3 runs (spin-polarised): from 61 s (11 atoms, 2,508 k-points) to 4.2 min (44 atoms, 114 k-points, cell with vacuum) on 16 vCPUs (Intel Xeon), summing to 6.3 min.", "r²SCAN single point (11 atoms, 2,527 k-points, spin-polarised): 2.4 min on 4 vCPUs (Intel Xeon).", "Together these used 5.2 vCPU-hours and 8 s of an H100.", "These runs were for 3 cuts of its faces together."]}}